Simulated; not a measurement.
{"formula": "ZrHSeCl", "space_group": "R3m", "property": "relaxed structure and formation energy", "method": {"name": "r²SCAN+rVV10", "program": "dft", "known_error": "On layered crystals in our tests, it missed measured formation enthalpies by 0.08 eV per atom and volumes by 1.9% on average. Its competing phases and elements may have used any of our builds. Put on one zero, their energies agreed within 0.13 meV per atom in nine of ten, but about one magnetic run in fifty ended in another state."}, "notes": ["A learned potential took the relaxation's first steps, and DFT finished it. No distortion of lower symmetry was looked for, except any that an order of spins or orbitals brings, so the crystal may be unstable against one.", "The hull is built from a list of measured and predicted phases of these elements, in the same method. Most of those were relaxed by a learned potential and then loosely by DFT, which in a few left the potential's cell as it was.", "In our tests the cohesive energies of 22 transition metals missed by 0.4 eV per atom on average, and a compound carries its elements' errors in proportion.", "The formation energy leaves out zero-point energy, which matters with so much hydrogen.", "Our list of phases has no other structure of this formula, so none was compared.", "The gap in r²SCAN+rVV10 is typically 20 to 30% too narrow, by our tests."], "values": {"formation_energy_eV_per_atom": -1.504, "energy_above_hull_meV_per_atom": 0, "cohesive_energy_eV_per_atom": 4.59, "band_gap_eV": 2.15, "gap_is_direct": false, "least_direct_gap_eV": 2.32, "density_g_per_cm3": 4.76, "volume_Å3_per_atom": 18.02, "magnetic_order": "none", "dimensions_of_bonding": 2, "is_polar": true, "nearest_neighbours_Å": {"Zr–H": 2.05, "H–Cl": 2.67, "Zr–Se": 2.69}, "neighbours": {"Zr": "3 H at 2.05 Å, 3 Se at 2.69 Å and 3 Cl at 2.70 Å", "H": "3 Zr at 2.05 Å", "Se": "3 Zr at 2.69 Å", "Cl": "3 H at 2.67 Å and 3 Zr at 2.70 Å"}, "shortest_distances_of_other_pairs_Å": {"Zr–Zr": 3.55}, "lowest_mixture_of_other_formulas": [{"formula": "ZrH2Se", "space_group": "R3m", "share_of_atoms": 0.5, "formation_energy_eV_per_atom": -0.949, "structure_is_from": "Alexandria"}, {"formula": "ZrCl4", "space_group": "P2/c", "share_of_atoms": 0.312, "formation_energy_eV_per_atom": -2.161, "structure_is_from": "the Materials Project"}, {"formula": "ZrSe2", "space_group": "P-3m1", "share_of_atoms": 0.188, "formation_energy_eV_per_atom": -1.57, "structure_is_from": "the Materials Project"}], "energy_above_that_mixture_meV_per_atom": -59}, "structure": {"cell": {"a": 3.546, "c": 19.862}, "sites": [["Zr", "3a", 0, 0, 0], ["H", "3a", 0, 0, 0.3357], ["Se", "3a", 0, 0, 0.5786], ["Cl", "3a", 0, 0, 0.7551]], "relaxed_in": "r²SCAN+rVV10", "before_relaxation": {"source": "a calculated one from the Alexandria database", "space_group": "R3m", "cell": {"a": 3.568, "c": 21.503}, "sites": [["Zr", "3a", 0, 0, 0], ["H", "3a", 0, 0, 0.3347], ["Se", "3a", 0, 0, 0.5843], ["Cl", "3a", 0, 0, 0.7489]]}}, "notes_on_the_results": {"notes": ["Through its 3 H, 3 Se and 3 Cl, Zr shares faces with 6 Zr.", "The strongest bonds, judged by their lengths, form layers, and the shortest contact between those is Se–Cl at 3.73 Å.", "The formation energy is relative to ω-Zr (lower in r²SCAN+rVV10 than its usual form), H₂ molecules, trigonal Se and Cl₂ molecules.", "No moments survive from a start with parallel spins.", "The band gap is indirect, from a point near k = (0.08, 0.03, 1.39) to a point near k = (0.18, 0, 0.11). The least direct gap lies at a point near k = (0.14, 0, 0.3). Here k is in the reciprocal axes of the conventional cell."]}, "run_times": {"relaxation_and_ground_state": ["The learned potential PET-MAD, first guess at the structure, which DFT may not use (4 atoms): 13 s on 4 vCPUs (AMD EPYC).", "r²SCAN+rVV10 single point (4 atoms, 196 k-points, spin-polarised): 9 s on 4 vCPUs (Intel Xeon).", "r²SCAN+rVV10 relaxation, 2 runs (4 atoms): 11 s (196 k-points, 7 steps) and 12 s (578 k-points, 3 steps) on 4 vCPUs (Intel Xeon).", "r²SCAN+rVV10 single point with band energies, 3 runs (4 atoms, 196 k-points): from 6 s (bands at 31 k-points) to 9 s (bands at 100 k-points) on 4 vCPUs (Intel Xeon), summing to 22 s.", "Together these used 4.5 vCPU-minutes."]}}